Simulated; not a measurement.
{"formula": "Na2NiFeF7", "space_group": "Imma", "property": "magnetic ground state among collinear orders", "method": {"name": "r²SCAN+U (U = 2.4 eV on Ni and 2.5 eV on Fe)", "program": "dft", "known_error": "On oxides and halides with a U in our tests, it told rightly whether a magnet has a net moment or is an antiferromagnet in 158 of 184, missed measured ordered moments by 0.3 μB on average, and gave an order to 10 of 11 that really have none. Its competing phases and elements may have used one too. Put on one zero, their energies agreed within 0.13 meV per atom in nine of ten, but about one magnetic run in fifty ended in another state."}, "notes": ["The moments are spins alone, and a site's is that within a sphere whose radius is about 0.4 of its atom's shortest bond.", "A label such as F1 counts that element's sites, in the structure's order.", "In our tests on five chlorides and bromides, the gap in r²SCAN with a U was up to 1.5 eV too narrow. We have tested no fluoride, whose gap may be several eV too narrow."], "caution": "Some of these results are doubtful; see the notes after them.", "values": {"magnetic_order": "ferrimagnetic", "kind_of_order_is_decided_in_this_method": true, "net_moment_μB_per_formula_unit": 3.0, "magnetisation_T": 0.25, "site_moments_μB": {"Ni": -1.73, "Fe": 4.08, "F1": -0.06, "F2": 0.09, "F3": 0.06}, "list_of_orders": [{"order": "the ground state's order (spins opposed in none of the Ni–Ni pairs at 3.60 Å and all of the Fe–Ni pairs at 3.65 Å)", "energy_meV_per_magnetic_atom": -39}, {"order": "spins opposed in half of the Ni–Ni pairs at 3.60 Å and 3/4 of the Fe–Ni pairs at 3.65 Å", "energy_meV_per_magnetic_atom": -31}, {"order": "spins opposed in all of the Ni–Ni pairs at 3.60 Å, half of the Fe–Ni pairs at 3.65 Å and all of the Fe–Fe pairs at 5.18 Å", "energy_meV_per_magnetic_atom": -23}, {"order": "parallel spins", "energy_meV_per_magnetic_atom": 0}]}, "measured": ["The measured magnetic order is ferrimagnetic, at 4.2 K, by neutron diffraction, on a powder (Laligant et al., Journal of Solid State Chemistry, 1989).", "A real order can be non-collinear, or repeat over a longer distance than any of the few arrangements that are calculated.", "Measured: ordered moment 2.2 μB (weberite, for Ni).", "Measured: ordered moment 4.93 μB (for Fe, 4.2 K, neutron powder diffraction).", "Measured: ordered moment 5 μB (weberite, for Fe).", "Measured: saturation moment per atom 0.136 μB (weberite type).", "Measured: saturation moment per atom 0.136 μB (weberite, 4.2 K).", "Measured: saturation moment per atom 0.209 μB (weberite type, single crystal)."], "structure": {"cell": {"a": 7.198, "b": 10.289, "c": 7.44}, "sites": [["Na", "4a", 0, 0, 0], ["Na", "4c", 0.25, 0.25, 0.25], ["Ni", "4d", 0.25, 0.25, 0.75], ["Fe", "4b", 0, 0, 0.5], ["F", "4e", 0, 0.25, 0.8537], ["F", "8h", 0, 0.0918, 0.2688], ["F", "16j", 0.1998, 0.1161, 0.5638]], "relaxed_in": "r²SCAN+U (U = 2.4 eV on Ni and 2.5 eV on Fe)", "starting_structure": "a calculated one from the Materials Project"}, "ground_state": {"method": "r²SCAN+U", "program": "dft", "energy_above_hull_meV_per_atom": 2}, "notes_on_the_results": {"notes": ["By their coarse meshes of k-points, the list's energies can be several meV off.", "Spins are parallel out to 3.60 Å, and opposed in all of the Fe–Ni pairs at 3.65 Å and in none of the Fe–Fe pairs at 5.14 Å.", "This is the lowest state found from 12 collinear starts. The list's distances and energies, per Ni or Fe atom, are from rougher runs with fewer k-points, on the structure relaxed from parallel spins. With the two compared states relaxed and with the full k-points, this state lies 40 meV per Ni or Fe atom below parallel spins. The list leaves out further states, from −23 up."]}}